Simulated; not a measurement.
{"formula": "V2MoRh", "space_group": "P4/mmm", "property": "magnetic ordering temperature, exchange couplings and magnons", "method": {"name": "r²SCAN linear response, with a classical Monte Carlo", "program": "The DFT code and UppASD 6.0.2"}, "notes": ["The spins are turned slightly, with all the electrons free to relax, and the energy is mapped on E = −Σ J e·e over pairs of unit vectors, so a positive J favours parallel spins.", "The Curie–Weiss temperature is much rougher than an ordering temperature, and can have the wrong sign where couplings compete.", "A coupling's neighbours are the number of such pairs that an atom of its first site has, on average."], "caution": "Some of these results are doubtful; see the notes after them.", "values": {"curie_temperature_K": 70, "mean_field_temperature_K": 89, "curie_weiss_temperature_K": 89, "model_keeps_the_order": true, "magnon_bandwidth_meV": 206, "mean_spins_with_what_they_induce_μB": {"V": 0.38}, "chief_couplings": [{"pair": "V–V", "distance_Å": 2.92, "neighbours": 1, "J_meV": -2.54}, {"pair": "V–V", "distance_Å": 3.04, "neighbours": 4, "J_meV": 1.87}, {"pair": "V–V", "distance_Å": 3.12, "neighbours": 1, "J_meV": 4.45}, {"pair": "V–V", "distance_Å": 4.22, "neighbours": 4, "J_meV": 1.52}, {"pair": "V–V", "distance_Å": 4.3, "neighbours": 4, "J_meV": 1.07}, {"pair": "V–V", "distance_Å": 4.36, "neighbours": 4, "J_meV": 0.62}]}, "structure": {"cell": {"a": 3.039, "c": 6.046}, "sites": [["V", "2g", 0, 0, 0.2419], ["Mo", "1c", 0.5, 0.5, 0], ["Rh", "1d", 0.5, 0.5, 0.5]], "relaxed_in": "r²SCAN", "starting_structure": "a calculated one from the Alexandria database"}, "ground_state": {"method": "r²SCAN", "program": "dft", "energy_above_hull_meV_per_atom": 46, "magnetic_order": "ferrimagnetic", "kind_of_order_is_decided_in_this_method": false}, "notes_on_the_results": {"notes": ["In this calculation it is a metal. The moments on Mo (0.22 μB) and Rh (0.18 μB) count as induced, and not as spins. Induced moments are by Hirshfeld's partitioning.", "All of one atom's couplings add up to: V +23.1 meV. The model fades them out between 12 and 24 Å, and each sum is of the faded ones, though the chief couplings are given whole.", "In the model this order is stable against every small turn, so no spiral, canting or other order lies lower.", "Moments this small change their size as they turn, which the model leaves out, so the temperatures may be wrong by a factor of two or more. Couplings that oppose this order cancel 39% of those that favour it. The Monte Carlo's figure is sensitive to errors in that share.", "The magnons are from linear spin-wave theory without anisotropy, and the stiffness D of ħω = Dq² is 334 meV Å², the geometric mean of three principal values that run from 290 to 360. That is an exchange stiffness A of 1.8 pJ/m. But the long waves depend too much on distant couplings for that to be given as a value. The higher magnons would be broadened by the electrons' spin flips. The model holds these small moments at a fixed size, so its magnons may be far off.", "The response is on a k-mesh of 1,600 points, with a smearing of 0.1 eV.", "A metal's distant couplings converge slowly. In our test on 142 metals of up to 16 atoms, by the force theorem, a k-mesh 1.5 times as fine, with the couplings faded out by 36 Å, changed the mean-field temperature by a median 1%. It changed those stiffnesses and magnon speeds that we would give as values by a median 3%, and one in ten by over 14%, and it reversed the order's stability against small turns in 9 of the metals.", "The remaining notes are on the crystal's structure and ground state.", "The magnetic order is undecided, since the lowest states are too close to rank with confidence. DFT often gives a metal weak moments that the real one lacks, so this one's may not be real."]}, "run_times": {"this_property": ["r²SCAN single point (4 atoms, 294 k-points, spin-polarised, light settings): 7 s on 4 vCPUs (Intel Xeon).", "r²SCAN single point with exchange couplings (4 atoms, 1,600 k-points, spin-polarised): 12 min on 4 vCPUs (Intel Xeon).", "UppASD, classical Heisenberg Monte Carlo temperature scan with the model's ground state and spin waves (2 spins and 2,102 couplings per cell, supercells of some thousands of spins): 6.8 min on 4 vCPUs (AMD EPYC).", "Together these used 77 vCPU-minutes."]}}